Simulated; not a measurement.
{"property": "core-level binding energies and their shifts (XPS)", "surface": "bare Ir(111)", "species": "F2 (fluorine), after a reaction on the surface. It is split into 2 × F (bonded to the surface's Ir). Within the adsorbate 1 F–F bond opened.", "structure_from": "r²SCAN+rVV10 in our DFT code relaxed it, after a search with a learned potential. That search was for the whole adsorbate and met this product on the way, so other products may lie lower, and the barrier to it wasn't calculated. In that functional it lies at -5.16 eV from the clean slab and the free adsorbate.", "series": ["Core levels of the products of the adsorption of the halogens on bare Ir(111), changing the halogen", "Core levels of the products of the adsorption of fluorinating gases on bare Ir(111), changing the gas", "Core levels of the products of the adsorption of F2 on the close-packed faces of bare metals, changing the metal"], "slab": "The slab was cut from the bulk crystal, with 4 atomic layers. The lowest 2 are held at the bulk's places. Here its cell has 64 Ir and 2 F in all, on 1.02 nm², which makes 0.98 of the added species per nm².", "definition": "A binding energy is the energy that takes one electron out of that atom's core shell, with the other electrons relaxed and the nuclei held, as in the main line of an X-ray photoelectron spectrum (XPS). It counts from the Fermi level. For a shift from a gas, the clean face's work function is added. A shift is this line less the other, so that a positive one is a higher binding energy. Its initial-state part is the change in the depth of the shell's Kohn–Sham level without a hole, and its final-state part is the rest, which is negative where the hole is better screened. Satellites, multiplets and vibrations are left out.", "method": "Plane-wave PAW DFT in VASP 6.6.1, in r²SCAN, RPBE and PBEsol, all on that one structure, with a cutoff of 450 eV, real-space projectors, Gaussian smearing of 0.15 eV, a shifted 3×3 mesh, and the Coulomb kernel cut off across the vacuum. The PAW files are Ir and F. Each energy is the difference of two self-consistent total energies, with and without the hole (ΔSCF). The hole is spherical and has no spin, and the rest of the core is frozen. The runs have no spin. The electron goes to the Fermi level. Our own classical correction, for a charge and its mirror image with the calculated dipole, takes out the repulsion of the hole's periodic images. Charges are Bader's, from critic2, and count the hole's own. They're only a rough guide to a shift, since a hole makes its atom's basin swell, and the border between two atoms of one element moves easily. So a species' gain of Bader electrons overstates what the hole draws from the slab, most of all where its atom is bonded to the surface. A bond here is a distance within about 0.4 Å of the sum of two covalent radii.", "scale": "The calculation gives only differences, so each functional is made to match one measured line of each element, which no shift depends on: F 1s at 694.31 eV in HF gas (as given by Beach, 1985); Ir 4f7/2 at 60.8 eV from the Fermi level in iridium (as given by the X-Ray Data Booklet).", "known_errors": "Our lab check was on faces of metals, clean and with atoms or small molecules. r²SCAN missed 19 measured shifts of the substrate's own top atoms by 0.07 eV on average, or 20% of their mean size (RPBE by 0.06 eV and PBEsol by 0.06 eV), and by 0.1 at most, and had the right sign in 15 of the 15 of 0.2 eV or more. It missed 34 binding energies by 0.20 eV on average, or 0.05% (RPBE by 0.26 eV and PBEsol by 0.27 eV), and by 0.7 at most. In a change of those from one species or surface to another it missed by 0.29 eV, or 23% of the changes' mean size. That met our own marks. It had no case like this one, with such a species on this sort of substrate, so these values' errors may be larger. On the molecules by which we chose the PAW files, r²SCAN's shifts differed on average from those of all-electron PySCF, whose whole core relaxes, by 0.03 eV for F (3%; 8 molecules; 0.01 eV in the final-state part alone). No all-electron calculation has tested the frozen core of Ir. In tests on Al, Cu or Ru, a line moved by 0.02 eV on average and 0.07 at most with the holes twice as far apart, at the same coverage (6 holes, in PBEsol); by 0.01 eV on average and 0.02 at most with a finer k-mesh (6 holes, in PBEsol); by 0.04 eV on average and 0.14 at most with a cutoff of 600 eV and exact projectors (6 holes, in r²SCAN). At the top of a tall species the holes' distance moved one by 0.11 eV. No thicker slab of a metal was tested. No shift of a surface species from a free molecule was checked against measurements, and such a one also has the error of the face's vacuum level. The lines are for this coverage, and include the field of the species in the other cells. In three PBEsol tests outside metals, a quarter of the coverage moved a line by 0.14 to 0.37 eV, or 14 to 27% of the species' change to the vacuum level. A line also depends on its structure: bonds 0.02 Å shorter moved one molecule's Hf 4f by 0.22 eV.", "substrate": {"about": "Its own lines are of a hole in a supercell of 64 atoms of the bulk crystal, at the slab's calculated lattice. The scales' crystals have lattices of their own, so even a pure metal's line can differ a little from the one that sets its scale.", "binding_energy_eV": {"Ir 4f7/2": {"r²SCAN": 60.81, "RPBE": 60.81, "PBEsol": 60.81}}, "clean_face's_work_function_eV": {"r²SCAN": 5.56, "RPBE": 5.35, "PBEsol": 5.64}, "work_function_with_the_species_in_r²SCAN_eV": 6.23}, "lines": [{"line": "F 1s", "atom": "F1", "which_is": "F, bonded to Ir of the surface", "atoms_like_it_with_itself": 2, "bond_lengths_ang": {"surface Ir": [1.93]}, "height_over_the_clean_face's_outermost_heavy_atom_ang": 2.0, "binding_energy_eV": {"r²SCAN": 681.72, "RPBE": 681.87, "PBEsol": 681.94}, "shifts": [{"from": "free F2's F bonded to F", "eV": {"r²SCAN": -9.46, "RPBE": -9.45, "PBEsol": -9.26}, "initial-state_part_in_r²SCAN_eV": -4.17, "final-state_part_in_r²SCAN_eV": -5.29}], "in_r²SCAN": {"bader_charge_without_and_with_the_hole_e": [-0.56, 0.01], "species'_gain_of_bader_electrons_with_the_hole": 0.47, "correction_for_the_hole's_images_already_included_eV": -0.02}}, {"line": "Ir 4f7/2", "atom": "Ir2", "which_is": "surface Ir bonded to 9 Ir, and to F of the species", "atoms_like_it_with_itself": 2, "bond_lengths_ang": {"Ir": "2.68 to 2.77", "species F": [1.93]}, "height_over_the_clean_face's_outermost_heavy_atom_ang": 0.0, "binding_energy_eV": {"r²SCAN": 60.94, "RPBE": 60.94, "PBEsol": 60.95}, "shifts": [{"from": "the substrate's own line", "eV": {"r²SCAN": 0.13, "RPBE": 0.13, "PBEsol": 0.14}, "initial-state_part_in_r²SCAN_eV": 0.15, "final-state_part_in_r²SCAN_eV": -0.02}], "in_r²SCAN": {"bader_charge_without_and_with_the_hole_e": [0.33, 0.14], "correction_for_the_hole's_images_already_included_eV": 0.0}}], "agreement_of_the_functionals": {"shifts_whose_sign_they_agree_on": 2, "shifts_whose_sign_they_disagree_on": 0, "their_mean_span": "0.11 eV, or 2% of the shifts' mean size"}, "clean_face's_top_atoms'_binding_energies_in_r²SCAN_eV": ["Ir bonded to 9 Ir, 0.0 Å deep: 60.34", "Ir bonded to 12 Ir, 2.2 Å deep: 60.96"], "structure": {"about": "In Å, with z along the outward normal. The atoms with lines are numbered, and the rest of the species and the slab's nearest atoms follow.", "cell_ang": [[10.844, 0.0, 0.0], [-5.422, 9.391, 0.0], [0.0, 0.0, 19.0]], "atoms": ["F1 0.00 0.00 0.00", "Ir2 2.81 -0.01 -1.93", "F 2.84 0.00 0.00", "Ir 0.05 -0.01 -1.93", "Ir 1.43 0.76 -4.09", "Ir 2.78 -1.55 -4.12", "Ir 4.12 0.77 -4.13", "Ir 5.52 -0.01 -1.99", "Ir 4.16 -2.38 -1.99", "Ir 4.15 2.37 -1.99", "Ir 1.43 -2.40 -1.99", "Ir 1.43 2.39 -1.99", "Ir 8.18 -0.01 -1.99", "Ir -1.29 2.37 -1.99", "Ir -1.30 -2.37 -1.99"]}, "run_times": ["the ground state of a slab in VASP, in PBEsol and then RPBE and then r²SCAN (66 atoms): 1,764 s on 16 vCPUs (AMD EPYC).", "a core hole of a slab in VASP, in PBEsol and then RPBE and then r²SCAN, 2 runs (66 atoms): 1,765 to 2,617 s each on 16 vCPUs (AMD EPYC)."]}